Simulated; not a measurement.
{"formula": "C9H15BN8", "space_group": "P-1", "property": "Bader charges", "method": {"name": "r²SCAN+rVV10, with Bader's analysis of the density", "program": "our DFT code", "known_error": "In our tests on over 100 crystals, our DFT code's and VASP's mean charges of an element differed by 0.01 e in the median, and by about 0.3 e at most, in perchlorates, where our DFT code's match a calculation with all the electrons."}, "notes": ["Sites are numbered by element in the order of the structure's list, and are given only where an element's atoms differ by 0.05 e or more.", "A Bader charge is not an oxidation state: in a salt it's usually smaller, and in an alloy it also counts how the atoms share the space.", "Our own script averages the atoms' charges, and gives any maximum of the density on a bond between two like atoms of a non-metal or metalloid to those atoms.", "The remaining notes are on the crystal's structure and ground state.", "In a crystal of molecules, the gap in r²SCAN+rVV10 was typically 35 to 45% narrower than by G₀W₀ in our tests."], "values": {"mean_charges_e": {"C": 0.73, "H": 0.02, "B": 2.07, "N": -1.11}, "charges_of_unlike_sites_e": {"C1": 1.02, "C2": 0.3, "C3": 0.4, "C4": 1.04, "C5": 0.38, "C6": 1.06, "C7": 1.03, "C8": 1.04, "C9": 0.31, "H1": 0.07, "H2": 0.09, "H3": 0.16, "H4": 0.08, "H5": 0.11, "H6": 0.13, "H7": 0.09, "H8": 0.2, "H9": 0.23, "H10": 0.1, "H11": 0.13, "H12": -0.64, "H13": 0.08, "H14": -0.63, "H15": 0.07, "N1": -1.28, "N2": -1.34, "N3": -0.77, "N4": -1.06, "N5": -1.34, "N6": -0.77, "N7": -1.29, "N8": -1.05}, "mean_basin_volumes_Å3": {"C": 9.5, "H": 6.7, "B": 2.4, "N": 13.6}}, "structure": {"cell": {"a": 6.949, "b": 8.809, "c": 10.023, "alpha": 83.29, "beta": 88.76, "gamma": 86.66}, "sites": [["C", "2i", 0.0564, 0.3235, 0.2902], ["C", "2i", 0.1048, 0.31, 0.6649], ["C", "2i", 0.155, 0.1557, 0.8902], ["C", "2i", 0.171, 0.4521, 0.1216], ["C", "2i", 0.2383, 0.0153, 0.9335], ["C", "2i", 0.2631, 0.0503, 0.7122], ["C", "2i", 0.2712, 0.93, 0.3287], ["C", "2i", 0.3998, 0.7312, 0.432], ["C", "2i", 0.4086, 0.8043, 0.8199], ["H", "2i", 0.0488, 0.6934, 0.3516], ["H", "2i", 0.0364, 0.7487, 0.6451], ["H", "2i", 0.0842, 0.2414, 0.9455], ["H", "2i", 0.1323, 0.4107, 0.713], ["H", "2i", 0.1832, 0.3148, 0.5694], ["H", "2i", 0.1985, 0.5077, 0.0216], ["H", "2i", 0.2038, 0.0436, 0.3064], ["H", "2i", 0.2575, 0.9538, 0.0327], ["H", "2i", 0.2972, 0.0279, 0.6101], ["H", "2i", 0.3127, 0.7136, 0.8537], ["H", "2i", 0.4608, 0.6455, 0.5078], ["H", "2i", 0.4232, 0.5076, 0.6964], ["H", "2i", 0.4591, 0.7928, 0.718], ["H", "2i", 0.4859, 0.3966, 0.8799], ["H", "2i", 0.5309, 0.7988, 0.887], ["B", "2i", 0.4577, 0.5662, 0.2335], ["N", "2i", 0.0279, 0.3602, 0.1566], ["N", "2i", 0.1729, 0.1751, 0.7525], ["N", "2i", 0.2064, 0.3857, 0.3371], ["N", "2i", 0.2796, 0.4691, 0.2267], ["N", "2i", 0.304, 0.9522, 0.8208], ["N", "2i", 0.313, 0.8404, 0.2337], ["N", "2i", 0.3216, 0.868, 0.4541], ["N", "2i", 0.3969, 0.7115, 0.3017]], "relaxed_in": "r²SCAN+rVV10", "starting_structure": "a measured one from the Crystallography Open Database"}, "ground_state": {"method": "r²SCAN+rVV10", "program": "our DFT code", "energy_above_hull_meV_per_atom": 252, "magnetic_order": "none"}, "run_times": {"this_property": ["Our DFT code, r²SCAN+rVV10 single point with Bader charges (66 atoms, 72 k-points): 50 s on 16 vCPUs (Intel Xeon)."]}}